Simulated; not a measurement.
{"formula": "SrTiO3", "space_group": "I4/mcm", "property": "lattice thermal conductivity", "of": {"temperature_K": 300}, "method": {"name": "harmonic phonons by finite displacements in r²SCAN", "program": "Our DFT code for the forces and phonopy 4.13 for the interpolation, with our own scripts for the force constants and sums", "known_error": "In our tests of r²SCAN, 11 of 136 crystals with a measured structure had an imaginary mode, and in 7 crystals whose lowest mode was at 20i to 73i cm⁻¹, VASP's lay within 9 cm⁻¹ of it."}, "notes": ["The remaining notes are on the crystal's structure and ground state.", "The gap in r²SCAN is typically 20 to 30% too narrow, by our tests."], "caution": "Some of these results are doubtful; see the notes after them.", "structure": {"cell": {"a": 5.518, "c": 7.827}, "sites": [["Sr", "4b", 0, 0.5, 0.25], ["Ti", "4c", 0, 0, 0], ["O", "4a", 0, 0, 0.25], ["O", "8h", 0.2333, 0.7333, 0]], "relaxed_in": "r²SCAN", "starting_structure": "a calculated one from the Open Quantum Materials Database"}, "values": {"conductivity_W_per_m_K": null}, "measured": ["The measured thermal conductivity of the lattice is 11 W/(m K), at 300 K, by a one-heater, two-thermometer technique, on a single crystal, for the crystal whose published structure has space group Pm-3m (Martelli et al., arXiv:1802.05868, 2018).", "Defects scatter too, so a real sample's value tends to lie below a perfect crystal's."], "ground_state": {"method": "r²SCAN", "program": "our DFT code", "energy_above_hull_meV_per_atom": 0, "magnetic_order": "none"}, "notes_on_the_results": {"notes": ["No conductivity was calculated, since the Boltzmann equation needs every phonon to be real.", "There are imaginary modes at 1 of the 4 wavevectors that were calculated. The lowest calculated mode is 87i cm⁻¹ at Γ. It has 65% of its kinetic energy on O and 31% on Ti, and moves the atoms mostly perpendicular to c. O moves furthest. So the crystal would distort at 0 K, unless zero-point motion prevents it. Heat can make such a structure stable, which harmonic phonons can't show.", "The remaining notes are on the crystal's structure and ground state.", "The crystal's relaxation began in space group Cmcm with 20 atoms in the primitive cell, and ended within 0.03 Å of the higher symmetry of space group I4/mcm."]}, "run_times": {"this_property": ["Our DFT code, r²SCAN single point, 9 runs (10 atoms, 6×6×6 k-mesh): 9 to 28 s each on 4 vCPUs (AMD EPYC), summing to 3.6 min.", "Our DFT code, r²SCAN single point, 18 runs (20 atoms, 108 k-points): 11 to 20 s each on 16 vCPUs (AMD EPYC), summing to 4.5 min.", "Our DFT code, r²SCAN DFPT permittivity and Born charges with their ground state (10 atoms, 5×5×5 k-mesh, further k-points of its own for the field's response): 11 s on 16 vCPUs (AMD EPYC).", "phonopy, phonon spectrum and thermal properties from given force constants (10 atoms): 4 s on 4 vCPUs (AMD EPYC).", "phonopy, phonon density of states from given force constants (10 atoms): 3 s on 4 vCPUs (AMD EPYC).", "Together these used 90 vCPU-minutes."]}}